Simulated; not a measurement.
{"formula": "PO2", "space_group": "P2_1/m", "property": "orbital make-up of the electronic states", "method": {"name": "r²SCAN+rVV10, with Löwdin's projections of the states", "program": "our DFT code", "known_error": "In our tests on 61 crystals, our DFT code and VASP agreed within 0.05 eV on a centre and 1 point on a share nine times in ten, but another choice of orbitals often changes a share by 10 to 60% of itself, and typically moves a centre by 0.1 eV, or by 0.3 for an early metal's d and 0.7 for a metal's p."}, "notes": ["Our DFT code projects the states on free atoms' orbitals, made orthogonal by Löwdin's method, and our own script averages over energy, so counts and shares are approximate.", "A shell's centre is the mean energy of the middle 80% of its filled states, over all its element's atoms, and its marks are the means around their 10% and 90% points. Its count includes its share of the bonds, so a formally empty shell has one too.", "What a shell has below the lowest energy that is counted, as in the 2s bands of N, O and F, is left out, so its count can be short.", "Energies are from the valence-band top, and states are counted down to −12 eV. A shell may have gaps between its marks, so its centre is a mean and needn't be a level. Weight in a distant band can pull a mark far out, and the centre too.", "The shares of the highest filled and the lowest empty state are means over any states that are degenerate with them. Those within 0.3 eV can differ, since a flatter band nearby can outweigh that state.", "The rest of the states lies in shells that aren't named, such as most elements' outer s, or in no orbital, as between the atoms.", "The remaining notes are on the crystal's structure and ground state.", "The gap in r²SCAN+rVV10 is typically 20 to 30% too narrow, by our tests."], "caution": "The crystal's structure or ground state is in some doubt; see the notes after the results.", "values": {"filled_shells": {"P 3p": {"electrons_per_atom": 1.4, "centre_eV": -5.68, "lower_mark_eV": -9.6, "upper_mark_eV": -0.6}, "O 2p": {"electrons_per_atom": 4.8, "centre_eV": -4.32, "lower_mark_eV": -8.7, "upper_mark_eV": -1.6}}, "shares_within_0.3_eV_of_the_valence_band_top_percent": {"O 2p": 39, "P 3p": 28, "the rest": 33}, "shares_within_0.3_eV_of_the_conduction_band_bottom_percent": {"P 3p": 64, "O 2p": 9, "the rest": 27}, "shares_of_the_highest_filled_state_percent": {"O 2p": 41, "P 3p": 27, "the rest": 32}, "shares_of_the_lowest_empty_state_percent": {"P 3p": 67, "O 2p": 10, "the rest": 23}}, "structure": {"cell": {"a": 4.483, "b": 6.414, "c": 5.027, "beta": 90.81}, "sites": [["P", "2e", 0.2179, 0.25, 0.3878], ["P", "2e", 0.7259, 0.25, 0.7736], ["O", "2e", 0.3794, 0.25, 0.6707], ["O", "2e", 0.8803, 0.25, 0.4737], ["O", "4f", 0.2857, 0.0567, 0.232]], "relaxed_in": "r²SCAN+rVV10", "starting_structure": "a calculated one from the Alexandria database"}, "ground_state": {"method": "r²SCAN+rVV10", "program": "our DFT code", "energy_above_hull_meV_per_atom": 101, "magnetic_order": "none"}, "notes_on_the_results": {"notes": ["The remaining notes are on the crystal's structure and ground state.", "Another structure of this formula, one built by analogy in space group Pnma, lies 93 meV per atom below the crystal."]}, "run_times": {"this_property": ["Our DFT code, r²SCAN+rVV10 single point with density of states (12 atoms, 120 k-points, 1,287-point k-mesh for the density of states): 15 s on 16 vCPUs (AMD EPYC)."]}}